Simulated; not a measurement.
{"formula": "K8ThMo6O24", "space_group": "P-1", "property": "spin–orbit splittings at the band edges", "method": {"name": "r²SCAN with spin–orbit coupling", "program": "dft", "known_error": "In our tests on 11 semiconductors with no atom heavier than tellurium, r²SCAN's split-off energies were typically 5% under the measured ones (in Carrier and Wei, arXiv:cond-mat/0403409), while its gaps are usually too narrow, and its spin splittings have had only one test against measurement (Sakano et al., arXiv:1205.3005)."}, "notes": ["The bands, and so the gap, were made self-consistent with spin–orbit coupling, with no atom moved.", "The crystal has an inversion, which with time reversal keeps every level twofold, so no band's spins are split.", "Coordinates of k are in the reciprocal axes of the conventional cell.", "The remaining notes are on the crystal's structure and ground state.", "In a wide-gap oxide of Ti, V, Nb, Ta, Mo or W, the gap in r²SCAN is typically 0 to 15% below the measured edge of absorption, by our tests."], "structure": {"cell": {"a": 10.254, "b": 10.264, "c": 14.49, "alpha": 75.76, "beta": 83.06, "gamma": 61.76}, "sites": [["K", "2i", 0.0053, 0.1436, 0.0447], ["K", "2i", 0.0099, 0.3458, 0.4591], ["K", "2i", 0.0202, 0.7476, 0.2471], ["K", "2i", 0.3105, 0.7046, 0.4521], ["K", "2i", 0.3241, 0.4867, 0.0496], ["K", "2i", 0.3274, 0.1804, 0.9582], ["K", "2i", 0.3319, 0.0764, 0.252], ["K", "2i", 0.3352, 0.9917, 0.5517], ["Th", "2i", 0.3057, 0.5687, 0.7495], ["Mo", "2i", -0.0014, 0.9482, 0.6483], ["Mo", "2i", 0.0015, 0.5516, 0.8543], ["Mo", "2i", 0.3258, 0.3872, 0.3436], ["Mo", "2i", 0.331, 0.8937, 0.8448], ["Mo", "2i", 0.3354, 0.2988, 0.6437], ["Mo", "2i", 0.3496, 0.7714, 0.1445], ["O", "2i", 0.003, 0.1213, 0.6045], ["O", "2i", 0.0041, 0.3757, 0.8956], ["O", "2i", 0.0386, 0.073, 0.2298], ["O", "2i", 0.0489, 0.5944, 0.7304], ["O", "2i", 0.1445, 0.0486, 0.4092], ["O", "2i", 0.1538, 0.3051, 0.1039], ["O", "2i", 0.1648, 0.5381, 0.8985], ["O", "2i", 0.1758, 0.3014, 0.611], ["O", "2i", 0.1764, 0.0252, 0.8962], ["O", "2i", 0.179, 0.793, 0.6294], ["O", "2i", 0.1942, 0.5168, 0.408], ["O", "2i", 0.2017, 0.787, 0.0851], ["O", "2i", 0.2499, 0.4279, 0.2315], ["O", "2i", 0.2969, 0.7404, 0.832], ["O", "2i", 0.3077, 0.7525, 0.266], ["O", "2i", 0.3262, 0.4826, 0.5995], ["O", "2i", 0.3421, 0.3002, 0.7672], ["O", "2i", 0.3648, 0.9895, 0.7341], ["O", "2i", 0.3538, 0.2052, 0.4019], ["O", "2i", 0.3741, 0.934, 0.1029], ["O", "2i", 0.4875, 0.8194, 0.9157], ["O", "2i", 0.4869, 0.4038, 0.8708], ["O", "2i", 0.4968, 0.1661, 0.5985], ["O", "2i", 0.5003, 0.3959, 0.3336]], "relaxed_in": "r²SCAN", "starting_structure": "a measured one from the Crystallography Open Database"}, "values": {"r²SCAN_gap_without_the_coupling_eV": 4.42, "r²SCAN_gap_with_the_coupling_eV": 4.42, "valence_top_at": "near k = (−0.21, 0.27, 0.04)", "conduction_bottom_at": "near k = (−0.46, 0.06, 0.5)", "valence_spin_splitting_meV": 0, "valence_spin_splitting_coefficient_α_eV_Å": 0, "conduction_spin_splitting_meV": 0, "conduction_spin_splitting_coefficient_α_eV_Å": 0}, "ground_state": {"method": "r²SCAN", "program": "dft", "energy_above_hull_meV_per_atom": 2, "magnetic_order": "none"}, "notes_on_the_results": {"notes": ["Without the coupling, neither edge is a threefold level that lies clear of the other bands, so no split-off energy is given."]}, "run_times": {"this_property": ["r²SCAN+SOC single point with band energies (78 atoms, 12 k-points, with a search for the band edges over many further k-points): 5.9 min on 16 vCPUs (Intel Xeon)."]}}